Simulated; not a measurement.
{"formula": "CuHfNS", "space_group": "R-3m", "property": "band gap", "method": {"name": "HSE06, without phonons or spin–orbit coupling, but for the values that name the coupling", "program": "dft", "known_error": "In our tests on nine compounds of Cu with an early transition metal, HSE06 was usually too wide, by 0.3 eV on average, and in two such oxides of Ag it was within 0.25."}, "notes": ["HSE06's band edges were sought on its k-mesh, at points where the ground state's bands lie at or near their edges, and where its own levels pointed to a narrower gap. So a place that symmetry doesn't fix is usually taken from those bands, and is only rough.", "The change that spin–orbit coupling makes to the gap is from HSE06 made self-consistent with it.", "Coordinates of k are in the reciprocal axes of the conventional cell."], "structure": {"cell": {"a": 3.634, "c": 29.394}, "sites": [["Cu", "6c", 0, 0, 0.1908], ["Hf", "6c", 0, 0, 0.377], ["N", "6c", 0, 0, 0.3042], ["S", "6c", 0, 0, 0.1084]], "relaxed_in": "r²SCAN", "starting_structure": "a calculated one from the Alexandria database"}, "values": {"band_gap_eV": 1.83, "gap_type": "indirect", "valence_top_at": "zone-boundary point k = (0, 0, 1.5)", "conduction_bottom_at": "near k = (0.32, 0.32, 0)", "least_direct_gap_eV": 2.87, "least_direct_gap_at": "Γ", "band_gap_with_spin_orbit_eV": 1.79, "least_direct_gap_with_spin_orbit_eV": 2.82}, "ground_state": {"method": "r²SCAN", "program": "dft", "energy_above_hull_meV_per_atom": 58, "band_gap_eV": 1.12, "band_gap_with_spin_orbit_eV": 1.08, "magnetic_order": "none"}, "run_times": {"this_property": ["HSE06 single point with band energies, 2 runs (8 atoms): 24 s (49 k-points, bands at 2 k-points) and 39 s (169 k-points, bands at 6 k-points) on 16 vCPUs (Intel Xeon).", "HSE06+SOC single point with band energies (8 atoms, 49 k-points, bands at 2 k-points): 93 s on 16 vCPUs (Intel Xeon).", "Together these used 42 vCPU-minutes."]}}